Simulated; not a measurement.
{"material": "amorphous Ge₂₅Se₄₆S₂₉", "family": "infrared chalcogenide glasses", "design": {"base": "Se", "second": "S", "second_percent": 29, "third": "Ge", "third_percent": 25, "fourth": null, "fourth_percent": 0}, "nominal_atomic_percent": {"Ge": 25.0, "S": 29.0, "Se": 46.0}, "method": "One cell of this glass, which learned potentials quenched from the melt and DFT then relaxed. One cell's values scatter about the glass's. The melts were cooled under a load, which was chosen to bring six trial glasses near their measured densities. So fast a quench leaves more disorder than a real glass has, and the composition may really crystallise or unmix. VASP then calculated the cells in r²SCAN+rVV10 at one k-point, without spin. A cell counts as relaxed if no force is over 0.15 eV/Å. A learned potential proposes how the ions follow a strain or a field, and directions in which it slides are pinned. That can leave one cell's modulus a fifth too high. The moduli are Voigt's averages, an upper bound. Neighbours are counted within 0.4 Å of the sum of their covalent radii but not across four-membered rings, and their means are over the atoms. The mean bond length averages each kind of bond's median. The formation energy is from the elements' crystals and molecules, whose runs had their own cutoff and k-meshes, with no correction. The electrons' responses are plain r²SCAN's. The spectrum is of independent electrons on a finer mesh, with the empty bands raised by HSE06's shift. Tauc's line is fitted where α is 100,000 to 400,000 per cm. The index is at 1550 nm, from that spectrum alone. The index leaves out the defects' absorption, below the Tauc gap or under 0.25 eV in r²SCAN. A nearly gapless cell's index can be a fifth from the others'.", "check_against_measurements": {"summary": "Against measurements on chalcogenide films and glasses, this method's mean error, and its root-mean-square error in a change, were: density 3% low and 4% (32 cases, and 1 with no value); Young's modulus 14% low and 20% (32 cases); index 7% high and 11% (18 cases); dielectric constant κ 4% high and 24% (8 cases, and 2 with no value); Tauc gap 22% low and 29% (27 cases). Over amorphous materials of all sorts, they were 1% high and 2% for 50 bond lengths, and 1% high and 13% for 53 coordination numbers. Between like materials the Tauc gap did no better than predicting no change. There were too few cases to judge dielectric constant κ. No formation energy or thermal conductivity was compared.", "properties": {"density": {"bar": "met", "least_change_taken_as_resolved": "10%"}, "Young's modulus": {"bar": "missed, with an error in a change of 20%, against a bar of 13% and 44% for predicting no change", "least_change_taken_as_resolved": "22%"}, "refractive index": {"bar": "missed, with an error in a change of 11%, against a bar of 3.5% and 22% for predicting no change", "least_change_taken_as_resolved": "13%"}, "mean bond length": {"bar": "missed, with an error in a change of 2.7% among films, against a bar of 2% and 22% for predicting no change", "least_change_taken_as_resolved": "4%"}, "mean coordination number": {"bar": "missed, with an error in a change of 13% (15% among films), against a bar of 10% and 69% for predicting no change", "least_change_taken_as_resolved": "17%"}}, "failed": {"Tauc gap, between like materials": "an error in a change of 29%, against a bar of 9% and 24% for predicting no change"}}, "atoms_in_the_cell": {"Ge": 25, "S": 29, "Se": 46}, "density_g_per_cm3": 3.618, "youngs_modulus_gpa": 14.382, "mean_coordination": 2.5, "mean_bond_length_angstrom": 2.313, "formation_energy_ev_per_atom": -0.168, "static_dielectric_constant": 7.038, "refractive_index": 2.329, "tauc_gap_ev": 1.933, "bulk_modulus_gpa": 9.846, "shear_modulus_gpa": 5.723, "electronic_dielectric_constant": 5.445, "hse06_gap_between_levels_at_gamma_ev": 1.904, "failures": [], "structure_from_the_learned_potential": {"cubic_cell_side_angstrom": 14.282, "positions_angstrom": {"Ge": [[4.994, 0.359, 6.448], [11.882, 11.759, 1.423], [1.211, 10.327, 0.459], [2.808, 13.551, 13.862], [13.807, 5.895, 5.197], [9.639, 3.024, 9.029], [2.477, 13.197, 8.565], [13.866, 12.267, 8.328], [4.958, 12.912, 11.156], [8.056, 4.476, 11.764], [9.817, 12.308, 12.816], [1.972, 5.589, 7.667], [9.311, 9.791, 10.632], [2.589, 7.091, 4.338], [8.793, 8.477, 7.347], [6.604, 5.132, 0.543], [1.081, 4.681, 11.006], [10.643, 7.015, 4.883], [8.013, 0.735, 11.325], [2.685, 1.78, 2.444], [5.135, 9.583, 4.439], [7.386, 2.162, 6.386], [7.947, 8.873, 4.152], [5.437, 6.615, 12.204], [1.992, 7.647, 12.527]], "S": [[13.549, 3.392, 10.61], [7.61, 3.456, 8.189], [0.547, 6.91, 3.483], [8.94, 10.495, 13.807], [8.983, 2.643, 4.902], [9.942, 11.937, 10.624], [10.059, 12.161, 2.669], [1.308, 12.271, 6.879], [6.86, 5.966, 10.627], [8.609, 5.09, 13.82], [6.737, 13.675, 10.093], [0.363, 8.914, 11.64], [9.22, 6.44, 6.512], [11.263, 3.314, 7.532], [6.68, 10.259, 2.954], [6.839, 2.582, 11.749], [8.986, 10.039, 5.736], [11.856, 5.228, 4.315], [7.176, 14.257, 6.813], [3.23, 9.073, 3.426], [1.385, 11.954, 13.199], [1.118, 5.637, 13.032], [11.656, 2.63, 13.341], [13.259, 7.33, 6.811], [4.897, 4.824, 13.415], [13.548, 10.126, 8.905], [13.524, 9.337, 14.195], [6.18, 7.164, 1.337], [3.535, 0.815, 8.093]], "Se": [[4.122, 12.905, 5.047], [0.859, 4.178, 6.11], [3.92, 4.64, 8.597], [6.727, 3.52, 2.244], [3.54, 0.36, 11.878], [0.497, 6.278, 9.384], [13.839, 12.908, 2.247], [12.146, 8.741, 5.537], [9.411, 7.522, 2.921], [9.894, 0.839, 9.885], [1.086, 11.182, 2.692], [13.296, 1.751, 12.009], [4.986, 11.041, 6.294], [10.563, 1.734, 6.166], [4.824, 12.648, 0.488], [10.098, 8.964, 12.719], [8.489, 14.134, 13.476], [3.688, 7.514, 10.892], [4.031, 5.286, 3.644], [2.78, 7.589, 6.648], [2.746, 4.147, 2.027], [12.706, 12.907, 5.086], [1.601, 1.159, 0.424], [3.081, 3.483, 10.461], [10.904, 13.799, 3.922], [11.805, 12.891, 7.38], [6.486, 8.197, 13.676], [10.488, 8.688, 8.952], [6.202, 7.613, 5.235], [12.034, 12.621, 13.507], [6.581, 8.608, 8.252], [0.616, 13.639, 9.974], [5.193, 2.571, 5.609], [1.258, 9.79, 9.781], [1.452, 0.936, 4.286], [11.939, 1.684, 0.953], [4.054, 11.621, 9.372], [6.934, 9.653, 10.399], [13.614, 3.186, 1.879], [4.766, 0.602, 2.586], [12.235, 9.441, 1.678], [5.163, 11.275, 12.87], [10.138, 4.613, 10.686], [13.729, 2.25, 3.961], [2.819, 8.579, 0.263], [5.916, 1.73, 0.902]]}}, "structure_relaxed_by_dft": {"cubic_cell_side_angstrom": 14.305, "positions_angstrom": {"Ge": [[4.976, 0.331, 6.446], [11.909, 11.771, 1.422], [1.207, 10.35, 0.431], [2.848, 13.596, 13.904], [13.844, 5.931, 5.223], [9.653, 3.023, 9.046], [2.452, 13.237, 8.579], [13.859, 12.291, 8.336], [4.959, 12.979, 11.161], [8.059, 4.49, 11.788], [9.84, 12.339, 12.85], [2.005, 5.625, 7.662], [9.302, 9.815, 10.665], [2.593, 7.104, 4.339], [8.805, 8.505, 7.361], [6.588, 5.158, 0.551], [1.094, 4.703, 11.005], [10.669, 7.019, 4.912], [8.028, 0.754, 11.327], [2.723, 1.766, 2.504], [5.148, 9.592, 4.444], [7.388, 2.118, 6.376], [7.966, 8.875, 4.155], [5.431, 6.619, 12.225], [1.989, 7.655, 12.561]], "S": [[13.625, 3.34, 10.626], [7.607, 3.399, 8.204], [0.538, 6.947, 3.49], [8.948, 10.525, 13.841], [9.009, 2.599, 4.908], [9.935, 11.97, 10.649], [10.077, 12.185, 2.683], [1.29, 12.282, 6.897], [6.869, 5.987, 10.641], [8.598, 5.11, 13.85], [6.729, 13.76, 10.072], [0.377, 8.966, 11.686], [9.222, 6.451, 6.543], [11.278, 3.298, 7.54], [6.706, 10.27, 2.951], [6.838, 2.597, 11.757], [9.018, 10.056, 5.739], [11.887, 5.224, 4.358], [7.17, 14.223, 6.75], [3.23, 9.102, 3.443], [1.448, 11.985, 13.2], [1.09, 5.641, 13.046], [11.748, 2.628, 13.371], [13.299, 7.398, 6.822], [4.889, 4.816, 13.433], [13.566, 10.139, 8.918], [13.526, 9.422, 14.14], [6.146, 7.206, 1.316], [3.52, 0.831, 8.084]], "Se": [[4.014, 12.886, 5.11], [0.909, 4.204, 6.098], [3.956, 4.729, 8.625], [6.752, 3.563, 2.276], [3.53, 0.391, 11.898], [0.513, 6.3, 9.378], [13.868, 12.94, 2.208], [12.16, 8.768, 5.53], [9.436, 7.514, 2.935], [9.934, 0.848, 9.913], [1.054, 11.174, 2.677], [13.394, 1.727, 12.062], [5.015, 11.06, 6.303], [10.575, 1.686, 6.205], [4.895, 12.716, 0.468], [10.096, 8.985, 12.751], [8.508, 14.188, 13.48], [3.68, 7.521, 10.916], [4.048, 5.315, 3.632], [2.776, 7.639, 6.652], [2.772, 4.131, 2.039], [12.704, 12.89, 5.078], [1.628, 1.163, 0.473], [3.058, 3.477, 10.389], [10.915, 13.828, 3.917], [11.768, 12.798, 7.354], [6.527, 8.188, 13.678], [10.499, 8.757, 8.959], [6.219, 7.622, 5.257], [12.067, 12.638, 13.526], [6.593, 8.647, 8.258], [0.583, 13.682, 9.979], [5.186, 2.559, 5.621], [1.251, 9.808, 9.801], [1.504, 0.856, 4.316], [11.936, 1.647, 0.952], [4.069, 11.679, 9.366], [6.934, 9.7, 10.404], [13.567, 3.127, 1.995], [4.807, 0.589, 2.628], [12.266, 9.446, 1.642], [5.2, 11.333, 12.862], [10.143, 4.618, 10.71], [13.775, 2.183, 4.053], [2.78, 8.54, 0.311], [5.989, 1.728, 0.964]]}}, "run_times": ["melt and quench on a learned NEP in LAMMPS, and an anneal on PET-MAD-S 1.6, 6 runs (100 atoms): 1,004 to 1,034 s each on 4 vCPUs (AMD EPYC).", "r²SCAN+rVV10 relaxation in VASP, 6 runs (100 atoms): 266 to 2,610 s each on 16 vCPUs (AMD EPYC, Intel Xeon).", "r²SCAN response to a field in VASP, 4 runs (100 atoms): 1,356 to 3,046 s each on 16 vCPUs (AMD EPYC, Intel Xeon).", "r²SCAN+rVV10 force constants in VASP, 4 runs (100 atoms): 561 to 1,032 s each on 16 vCPUs (AMD EPYC, Intel Xeon).", "r²SCAN+rVV10 elastic constants in VASP, 6 runs (100 atoms): 848 to 1,541 s each on 16 vCPUs (AMD EPYC, Intel Xeon).", "HSE06 levels in VASP, 4 runs (100 atoms): 138 to 234 s each on 16 vCPUs (AMD EPYC, Intel Xeon).", "r²SCAN optical spectrum in VASP, 4 runs (100 atoms): 399 to 1,259 s each on 16 vCPUs (AMD EPYC, Intel Xeon)."]}